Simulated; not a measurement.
{"formula": "MnZrF6", "space_group": "R-3", "property": "infrared spectrum", "method": {"name": "r²SCAN+U (U = 1.7 eV on Mn), from the harmonic vibrations at Γ and the Born charges, with those charges from Berry phases, and with the electronic permittivity in HSE06", "program": "dft", "known_error": "In our tests of r²SCAN on 200 measured infrared and Raman lines of 41 crystals, half of the frequencies were within 1.6% and nine in ten within 7%, soft ones worst, but no intensity was compared with a measurement; none of those tests was on a magnet."}, "notes": ["In our tests HSE06's electronic permittivity was 5% below the measured one in MnO, and 7 to 25% below PBEsol+U's in four oxides.", "By symmetry, the optical modes are 3Ag + 3Eg, seen in Raman spectra alone; and 4Au + 4Eu, seen in infrared spectra alone.", "Only a few kinds of bond are examined in naming a mode's motion, so it may also stretch others.", "The lines are at their harmonic, transverse frequencies. Stability away from Γ wasn't calculated. Intensities are areas, averaged over directions and for a mole of the formula as it's written. A relative one has the largest as 100, and is null where symmetry forbids the line. Brackets give the direction of the field that is absorbed. Only the main shares of the kinetic energy are given.", "The remaining notes are on the crystal's structure and ground state.", "In our tests on five chlorides and bromides, the gap in r²SCAN with a U was up to 1.5 eV too narrow. We have tested no fluoride, whose gap may be several eV too narrow.", "r²SCAN+U can choose the wrong magnetic order, or give one to a crystal that really has none."], "values": {"infrared_active_lines": 8, "strongest_line_cm-1": 490, "its_intensity_km_per_mol": 1448, "total_intensity_km_per_mol": 2986, "highest_polar_longitudinal_frequency_cm-1": 635, "lines": [{"frequency_cm-1": 61, "symmetry": "Eg", "relative_intensity": null, "raman_active": true, "kinetic_energy": "F 100%"}, {"frequency_cm-1": 117, "symmetry": "Eu (⊥ c)", "relative_intensity": 0, "raman_active": false, "kinetic_energy": "F 98%"}, {"frequency_cm-1": 123, "symmetry": "Ag", "relative_intensity": null, "raman_active": true, "kinetic_energy": "F 100%"}, {"frequency_cm-1": 130, "symmetry": "Au (∥ c)", "relative_intensity": 0, "raman_active": false, "kinetic_energy": "F 88%"}, {"frequency_cm-1": 163, "symmetry": "Eu (⊥ c)", "relative_intensity": 26, "raman_active": false, "kinetic_energy": "F 56%, Mn 30%"}, {"frequency_cm-1": 164, "symmetry": "Au (∥ c)", "relative_intensity": 16, "raman_active": false, "kinetic_energy": "F 71%, Mn 17%"}, {"frequency_cm-1": 229, "symmetry": "Ag", "relative_intensity": null, "raman_active": true, "kinetic_energy": "F 100%"}, {"frequency_cm-1": 239, "symmetry": "Eg", "relative_intensity": null, "raman_active": true, "kinetic_energy": "F 100%"}, {"frequency_cm-1": 278, "symmetry": "Eu (⊥ c)", "relative_intensity": 9, "raman_active": false, "kinetic_energy": "Mn 47%, Zr 30%, F 24%", "motion": "stretches Mn–F"}, {"frequency_cm-1": 279, "symmetry": "Au (∥ c)", "relative_intensity": 1, "raman_active": false, "kinetic_energy": "Mn 51%, Zr 30%, F 19%", "motion": "stretches Mn–F"}, {"frequency_cm-1": 468, "symmetry": "Eg", "relative_intensity": null, "raman_active": true, "kinetic_energy": "F 100%", "motion": "stretches Zr–F and Mn–F"}, {"frequency_cm-1": 490, "symmetry": "Eu (⊥ c)", "relative_intensity": 100, "raman_active": false, "kinetic_energy": "F 80%, Zr 20%", "motion": "stretches Zr–F"}, {"frequency_cm-1": 490, "symmetry": "Au (∥ c)", "relative_intensity": 53, "raman_active": false, "kinetic_energy": "F 79%, Zr 21%", "motion": "stretches Zr–F"}, {"frequency_cm-1": 630, "symmetry": "Ag", "relative_intensity": null, "raman_active": true, "kinetic_energy": "F 100%", "motion": "stretches Zr–F and Mn–F"}]}, "structure": {"cell": {"a": 5.638, "c": 14.336}, "sites": [["Mn", "3a", 0, 0, 0], ["Zr", "3b", 0, 0, 0.5], ["F", "18f", 0.0079, 0.4287, 0.2479]], "relaxed_in": "r²SCAN+U (U = 1.7 eV on Mn)", "starting_structure": "a guess, made by putting other elements into another crystal's structure, and relaxing or resizing it with learned potentials"}, "ground_state": {"method": "r²SCAN+U", "program": "dft", "energy_above_hull_meV_per_atom": 16, "magnetic_order": "antiferromagnetic"}, "notes_on_the_results": {"notes": ["The Born charges, as means over directions and each element's atoms, are 2.57 for Mn, 4.68 for Zr and −1.21 for F. A line's dipole needn't follow from the mean Born charges, since their principal values run from −2.33 to −0.63 for F.", "The remaining notes are on the crystal's structure and ground state.", "The crystal lies 16 meV per atom above another structure of this formula, one from our own calculations in space group C2/m."]}, "run_times": {"this_property": ["r²SCAN+U finite-difference Γ-point phonons with their ground state (16 atoms, 32 k-points, spin-polarised): 58 s on 16 vCPUs (AMD EPYC).", "r²SCAN+U single point with Berry-phase polarisation (16 atoms, 4×4×4 k-mesh, spin-polarised): 18 s on 4 vCPUs (AMD EPYC).", "r²SCAN+U single point with Berry-phase polarisation, 8 runs (16 atoms, 4×4×4 k-mesh, spin-polarised): 15 to 23 s each on 16 vCPUs (AMD EPYC), summing to 2.3 min.", "HSE06 single point (16 atoms, 16 k-points, spin-polarised): 16 s on 16 vCPUs (AMD EPYC).", "HSE06 DFPT permittivity and Born charges with their ground state (16 atoms, 16 k-points, further k-points of its own for the field's response, spin-polarised): 1.9 min on 32 vCPUs (AMD EPYC).", "Together these used 2.0 vCPU-hours."]}}